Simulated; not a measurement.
{"formula": "Cs3Fe2S4", "space_group": "Pnma", "property": "effective masses", "method": {"name": "r²SCAN+rVV10 without spin–orbit coupling or phonons, as the bare bands' conductivity masses, averaged over each edge's carriers at 300 K", "program": "The DFT code and BoltzTraP2 26.3.1"}, "notes": ["A carrier's mass is the harmonic mean over directions.", "The distance to the next band is the least at one k-point, among the states within 0.1 eV of the edge.", "Spin–orbit coupling splits a degenerate valence top, and can make the holes' density-of-states mass lighter.", "The moments are held in their order, which a real crystal may have lost at 300 K. Another order, even of nearly the same energy, can halve or double a heavy mass.", "Values are capped at 50 mₑ. A heavier mass is only rough, and the interpolation's noise can make it far too light.", "Coordinates of k are in the reciprocal axes of the conventional cell.", "The remaining notes are on the crystal's structure and ground state.", "Without a U, the gap in r²SCAN+rVV10 of a compound with moments on an open d shell can be several times too narrow.", "r²SCAN+rVV10 can choose the wrong magnetic order, or give one to a crystal that really has none."], "caution": "Some of these results are doubtful; see the notes after them.", "structure": {"cell": {"a": 7.499, "b": 10.987, "c": 12.93}, "sites": [["Cs", "4c", 0.0113, 0.25, 0.0561], ["Cs", "8d", 0.1045, 0.0294, 0.7868], ["Fe", "8d", 0.0097, 0.6285, 0.5074], ["S", "4c", 0.0431, 0.25, 0.3498], ["S", "4c", 0.3981, 0.25, 0.8719], ["S", "8d", 0.2299, 0.0133, 0.5363]], "relaxed_in": "r²SCAN+rVV10", "starting_structure": "a calculated one from the Materials Project"}, "values": {"electron_mass_mₑ": 35, "electron_masses_by_direction_mₑ": {"along a": 16, "along b": "over 50", "along c": "over 50"}, "electron_density_of_states_mass_mₑ": 17, "effective_density_of_conduction_states_at_300_K_per_cm3": 1.8e+21, "conduction_bottom_at": "zone-boundary point k = (0, 0.5, 0.5)", "distance_to_the_next_conduction_band_of_its_spin_eV": 0.0, "hole_mass_mₑ": 21, "hole_masses_by_direction_mₑ": {"along b": 10, "along a": 34, "along c": "over 50"}, "hole_density_of_states_mass_mₑ": 13, "effective_density_of_valence_states_at_300_K_per_cm3": 1.2e+21, "valence_top_at": "zone-boundary point k = (0.5, 0.5, 0.5)", "distance_to_the_next_valence_band_of_its_spin_eV": 0.0}, "ground_state": {"method": "r²SCAN+rVV10", "program": "dft", "energy_above_hull_meV_per_atom": 0, "magnetic_order": "antiferromagnetic"}, "notes_on_the_results": {"notes": ["Electrons, whose edge lies at the zone-boundary point k = (0, 0.5, 0.5): 15.6 mₑ along a, 90 along b and 110 along c, with a harmonic mean of 35.5. Their density-of-states mass, with all bands and valleys, is 17.2 mₑ. Two bands of one spin meet at the edge, to within 5 meV.", "Holes, whose edge lies at the zone-boundary point k = (0.5, 0.5, 0.5): 10.0 mₑ along b, 33.9 along a and 79 along c, with a harmonic mean of 21.1. Their density-of-states mass, with all bands and valleys, is 13.3 mₑ. Two bands of one spin meet at the edge, to within 5 meV.", "HSE06 puts the conduction bottom at Γ, so the electrons' masses may differ from these.", "The gap of these bands, 1.47 eV, is well under HSE06's, 2.71, but HSE06 can overstate the gaps of such compounds, so either may be the nearer."], "on_the_method": {"known_error": "We have no test on magnets or on bands as narrow as its electrons' and holes', whose masses depend strongly on the functional, and whose real carriers often hop as small polarons."}}, "run_times": {"this_property": ["r²SCAN+rVV10 single point with band energies, 8 runs (36 atoms, 54 k-points, spin-polarised): from 53 s (bands at 1 k-point) to 7.1 min (bands at 160 k-points) on 16 vCPUs (AMD EPYC), summing to 32 min.", "BoltzTraP2, band interpolation and Boltzmann transport (36 atoms, 40 bands, 82 irreducible k-points): 5 s on 4 vCPUs (AMD EPYC).", "Together these used 8.5 vCPU-hours."]}}